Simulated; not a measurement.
{"material": "amorphous Sc₀.₈Si₀.₂O₁.₆ on GaN", "family": "amorphous insulators on GaN and silicon carbide", "design": {"channel": "GaN", "host": "Sc", "guest": "Si", "share": 0.2, "nitrogen": 0}, "what": "one periodic stack of amorphous Sc₀.₈Si₀.₂O₁.₆ and GaN(0001), with two interfaces", "formula": "Ga120Sc36H18N120O81Si9", "method": "Quenched from the melt with the learned potential PET-MAD, and partly relaxed in r²SCAN with the channel's inner planes held. The barriers use this stack's line-up, HSE06 edges for the channel, and dielectric-dependent PBE0 edges for the vibrating glass. The channel is two mirrored halves, whose backs are capped with hydrogen and face each other across a gap.", "check_against_measurements": {"summary": "Barriers for holes were compared with 18 photoemission values from three groups, mostly of simple oxides on GaN. A change of insulator within one group's values was 0.63 eV off, against 1.03 eV for predicting no change, but among the metal oxides alone it was hardly better than predicting no change. Barriers for electrons failed the same check (1.6 eV off, no better than no change), and oxynitrides, the interface's own dipole and the other properties are unchecked.", "properties": {"barrier for holes": {"bar": "missed, with an error in a change of 0.63 eV, where 0.5 was allowed and predicting no change gives 1.03", "least_change_taken_as_resolved": "0.65 eV"}}, "failed": {"barrier for electrons": "an error in a change of 1.63 eV, against a bar of 0.50 and 1.60 for predicting no change"}}, "known_limit": "Against 12 measured cases on GaN and SiC, ten of this method's conduction edges were within about 0.8 eV, as often high as low. MgO's was about 3 eV too low, and that of an oxide of Al and Ti 1.5 eV too high. So a change in the barrier for electrons between insulators was no better than predicting none.", "caveats": ["By our own rule, a cell is partly crystallised if its cations' strongest Bragg peak is over half a perfect crystal's. Glassy ones have 0.15 to 0.4 of it, and some lie between.", "The hybrid's gaps of these glasses can miss those of real films by about 2 eV either way. Silica's is 9.9 eV against a measured 8.9 (Afanas'ev and Stesmans, 2000), and MgO's barriers on GaN are 2.3 eV for holes and 0.1 for electrons, against a measured 1.2 and 2.8 (Supardan and colleagues, 2019)."], "quench_ps": 13.8, "partly_crystallised": false, "strongest_bragg_peak_of_the_cations": 0.295, "barriers_ev": {"electrons": 2.463, "holes": 0.87}, "r2scan_gap_at_one_k_point_ev": 1.689, "largest_force_left_ev_angstrom": 0.076, "structure_from_learned_potential": {"lattice_angstrom": [[9.567, 5.524, 0.0], [-9.567, 5.524, 0.0], [0.0, 0.0, 48.241]], "sites_fractional": [["Ga", 0.0, 0.5018, 0.5818], ["Ga", 0.1664, 0.8328, 0.5818], ["Ga", 0.0014, 0.0, 0.5813], ["Ga", 0.1729, 0.3378, 0.5819], ["Ga", 0.334, 0.67, 0.582], ["Ga", 0.3337, 0.167, 0.5812], ["Ga", 0.5035, 0.5033, 0.5814], ["Ga", 0.6671, 0.8326, 0.5827], ["Ga", 0.5021, 0.0033, 0.5811], ["Ga", 0.6668, 0.3341, 0.5812], ["Ga", 0.8337, 0.6693, 0.5817], ["Ga", 0.8366, 0.1684, 0.58], ["N", 0.1665, 0.6678, 0.5681], ["N", 0.3332, 0.9996, 0.5684], ["N", 0.1673, 0.168, 0.5682], ["N", 0.3363, 0.5043, 0.5686], ["N", 0.502, 0.8362, 0.5685], ["N", 0.5003, 0.3342, 0.5682], ["N", 0.6685, 0.6685, 0.568], ["N", 0.8335, 0.9987, 0.5684], ["N", 0.669, 0.168, 0.5678], ["N", 0.8337, 0.5022, 0.5682], ["N", 0.0015, 0.8342, 0.5683], ["N", 0.005, 0.3372, 0.5686], ["Ga", 0.1667, 0.6669, 0.5279], ["Ga", 0.3331, 0.9997, 0.5278], ["Ga", 0.1667, 0.1669, 0.5278], ["Ga", 0.3337, 0.5007, 0.528], ["Ga", 0.5004, 0.8335, 0.5281], ["Ga", 0.5002, 0.3335, 0.5278], ["Ga", 0.667, 0.6671, 0.5278], ["Ga", 0.833, 0.9991, 0.5279], ["Ga", 0.6668, 0.1668, 0.5275], ["Ga", 0.8336, 0.5005, 0.5279], ["Ga", 0.0002, 0.8332, 0.5278], ["Ga", 0.0012, 0.3344, 0.5279], ["N", 0.0, 0.5, 0.5145], ["N", 0.1667, 0.8333, 0.5145], ["N", 0.0, 0.0, 0.5145], ["N", 0.1667, 0.3333, 0.5145], ["N", 0.3333, 0.6667, 0.5145], ["N", 0.3333, 0.1667, 0.5145], ["N", 0.5, 0.5, 0.5145], ["N", 0.6667, 0.8333, 0.5145], ["N", 0.5, 0.0, 0.5145], ["N", 0.6667, 0.3333, 0.5145], ["N", 0.8333, 0.6667, 0.5145], ["N", 0.8333, 0.1667, 0.5145], ["Ga", 0.0, 0.5, 0.4739], ["Ga", 0.1667, 0.8333, 0.4739], ["Ga", 0.0, 0.0, 0.4739], ["Ga", 0.1667, 0.3333, 0.4739], ["Ga", 0.3333, 0.6667, 0.4739], ["Ga", 0.3333, 0.1667, 0.4739], ["Ga", 0.5, 0.5, 0.4739], ["Ga", 0.6667, 0.8333, 0.4739], ["Ga", 0.5, 0.0, 0.4739], ["Ga", 0.6667, 0.3333, 0.4739], ["Ga", 0.8333, 0.6667, 0.4739], ["Ga", 0.8333, 0.1667, 0.4739], ["N", 0.1667, 0.6667, 0.4607], ["N", 0.3333, 1.0, 0.4607], ["N", 0.1667, 0.1667, 0.4607], ["N", 0.3333, 0.5, 0.4607], ["N", 0.5, 0.8333, 0.4607], ["N", 0.5, 0.3333, 0.4607], ["N", 0.6667, 0.6667, 0.4607], ["N", 0.8333, 1.0, 0.4607], ["N", 0.6667, 0.1667, 0.4607], ["N", 0.8333, 0.5, 0.4607], ["N", 0.0, 0.8333, 0.4607], ["N", 1.0, 0.3333, 0.4607], ["Ga", 0.1667, 0.6667, 0.4201], ["Ga", 0.3333, 1.0, 0.4201], ["Ga", 0.1667, 0.1667, 0.4201], ["Ga", 0.3333, 0.5, 0.4201], ["Ga", 0.5, 0.8333, 0.4201], ["Ga", 0.5, 0.3333, 0.4201], ["Ga", 0.6667, 0.6667, 0.4201], ["Ga", 0.8333, 1.0, 0.4201], ["Ga", 0.6667, 0.1667, 0.4201], ["Ga", 0.8333, 0.5, 0.4201], ["Ga", 0.0, 0.8333, 0.4201], ["Ga", 1.0, 0.3333, 0.4201], ["N", 0.0, 0.5, 0.4068], ["N", 0.1667, 0.8333, 0.4068], ["N", 0.0, 0.0, 0.4068], ["N", 0.1667, 0.3333, 0.4068], ["N", 0.3333, 0.6667, 0.4068], ["N", 0.3333, 0.1667, 0.4068], ["N", 0.5, 0.5, 0.4068], ["N", 0.6667, 0.8333, 0.4068], ["N", 0.5, 0.0, 0.4068], ["N", 0.6667, 0.3333, 0.4068], ["N", 0.8333, 0.6667, 0.4068], ["N", 0.8333, 0.1667, 0.4068], ["Ga", 0.0, 0.5, 0.3663], ["Ga", 0.1667, 0.8333, 0.3663], ["Ga", 0.0, 0.0, 0.3663], ["Ga", 0.1667, 0.3333, 0.3663], ["Ga", 0.3333, 0.6667, 0.3663], ["Ga", 0.3333, 0.1667, 0.3663], ["Ga", 0.5, 0.5, 0.3663], ["Ga", 0.6667, 0.8333, 0.3663], ["Ga", 0.5, 0.0, 0.3663], ["Ga", 0.6667, 0.3333, 0.3663], ["Ga", 0.8333, 0.6667, 0.3663], ["Ga", 0.8333, 0.1667, 0.3663], ["N", 0.1667, 0.6667, 0.353], ["N", 0.3333, 1.0, 0.353], ["N", 0.1667, 0.1667, 0.353], ["N", 0.3333, 0.5, 0.353], ["N", 0.5, 0.8333, 0.353], ["N", 0.5, 0.3333, 0.353], ["N", 0.6667, 0.6667, 0.353], ["N", 0.8333, 1.0, 0.353], ["N", 0.6667, 0.1667, 0.353], ["N", 0.8333, 0.5, 0.353], ["N", 0.0, 0.8333, 0.353], ["N", 1.0, 0.3333, 0.353], ["H", 0.3333, 1.0, 0.3318], ["H", 0.1667, 0.1667, 0.3318], ["H", 0.3333, 0.5, 0.3318], ["H", 0.5, 0.8333, 0.3318], ["H", 0.6667, 0.6667, 0.3318], ["H", 0.6667, 0.1667, 0.3318], ["H", 0.8333, 0.5, 0.3318], ["H", 0.0, 0.8333, 0.3318], ["H", 1.0, 0.3333, 0.3318], ["Ga", 0.0018, 0.4966, 0.9995], ["Ga", 0.171, 0.8318, 0.9985], ["Ga", 0.9993, 1.0, 0.0018], ["Ga", 0.1657, 0.3316, 0.9996], ["Ga", 0.3361, 0.665, 0.9983], ["Ga", 0.334, 0.1698, 0.0036], ["Ga", 0.4978, 0.4965, 0.9975], ["Ga", 0.6627, 0.8379, 0.997], ["Ga", 0.502, 0.0024, 0.0023], ["Ga", 0.6656, 0.3308, 0.0018], ["Ga", 0.8331, 0.6665, 0.0065], ["Ga", 0.8334, 0.1633, 0.0027], ["N", 0.1673, 0.6648, 0.012], ["N", 0.3317, 0.9987, 0.0138], ["N", 0.164, 0.1676, 0.0146], ["N", 0.3336, 0.4974, 0.0123], ["N", 0.4981, 0.8311, 0.0135], ["N", 0.5031, 0.3379, 0.0144], ["N", 0.6648, 0.6686, 0.0108], ["N", 0.8295, 0.9928, 0.0139], ["N", 0.6691, 0.168, 0.0153], ["N", 0.8368, 0.5007, 0.0131], ["N", 0.0033, 0.8321, 0.013], ["N", 0.0016, 0.3333, 0.014], ["Ga", 0.1674, 0.6665, 0.053], ["Ga", 0.3331, 0.9992, 0.0542], ["Ga", 0.1662, 0.1678, 0.0545], ["Ga", 0.3332, 0.4996, 0.0531], ["Ga", 0.4997, 0.8324, 0.0536], ["Ga", 0.5007, 0.3348, 0.0543], ["Ga", 0.664, 0.6671, 0.0535], ["Ga", 0.832, 0.9983, 0.0541], ["Ga", 0.6669, 0.1666, 0.0549], ["Ga", 0.8343, 0.4985, 0.0545], ["Ga", 0.0026, 0.8348, 0.0544], ["Ga", 0.001, 0.3336, 0.0541], ["N", 0.0, 0.5, 0.0671], ["N", 0.1667, 0.8333, 0.0671], ["N", 0.0, 0.0, 0.0671], ["N", 0.1667, 0.3333, 0.0671], ["N", 0.3333, 0.6667, 0.0671], ["N", 0.3333, 0.1667, 0.0671], ["N", 0.5, 0.5, 0.0671], ["N", 0.6667, 0.8333, 0.0671], ["N", 0.5, 0.0, 0.0671], ["N", 0.6667, 0.3333, 0.0671], ["N", 0.8333, 0.6667, 0.0671], ["N", 0.8333, 0.1667, 0.0671], ["Ga", 0.0, 0.5, 0.1077], ["Ga", 0.1667, 0.8333, 0.1077], ["Ga", 0.0, 0.0, 0.1077], ["Ga", 0.1667, 0.3333, 0.1077], ["Ga", 0.3333, 0.6667, 0.1077], ["Ga", 0.3333, 0.1667, 0.1077], ["Ga", 0.5, 0.5, 0.1077], ["Ga", 0.6667, 0.8333, 0.1077], ["Ga", 0.5, 0.0, 0.1077], ["Ga", 0.6667, 0.3333, 0.1077], ["Ga", 0.8333, 0.6667, 0.1077], ["Ga", 0.8333, 0.1667, 0.1077], ["N", 0.1667, 0.6667, 0.1209], ["N", 0.3333, 1.0, 0.1209], ["N", 0.1667, 0.1667, 0.1209], ["N", 0.3333, 0.5, 0.1209], ["N", 0.5, 0.8333, 0.1209], ["N", 0.5, 0.3333, 0.1209], ["N", 0.6667, 0.6667, 0.1209], ["N", 0.8333, 1.0, 0.1209], ["N", 0.6667, 0.1667, 0.1209], ["N", 0.8333, 0.5, 0.1209], ["N", 0.0, 0.8333, 0.1209], ["N", 1.0, 0.3333, 0.1209], ["Ga", 0.1667, 0.6667, 0.1615], ["Ga", 0.3333, 1.0, 0.1615], ["Ga", 0.1667, 0.1667, 0.1615], ["Ga", 0.3333, 0.5, 0.1615], ["Ga", 0.5, 0.8333, 0.1615], ["Ga", 0.5, 0.3333, 0.1615], ["Ga", 0.6667, 0.6667, 0.1615], ["Ga", 0.8333, 1.0, 0.1615], ["Ga", 0.6667, 0.1667, 0.1615], ["Ga", 0.8333, 0.5, 0.1615], ["Ga", 0.0, 0.8333, 0.1615], ["Ga", 1.0, 0.3333, 0.1615], ["N", 0.0, 0.5, 0.1748], ["N", 0.1667, 0.8333, 0.1748], ["N", 0.0, 0.0, 0.1748], ["N", 0.1667, 0.3333, 0.1748], ["N", 0.3333, 0.6667, 0.1748], ["N", 0.3333, 0.1667, 0.1748], ["N", 0.5, 0.5, 0.1748], ["N", 0.6667, 0.8333, 0.1748], ["N", 0.5, 0.0, 0.1748], ["N", 0.6667, 0.3333, 0.1748], ["N", 0.8333, 0.6667, 0.1748], ["N", 0.8333, 0.1667, 0.1748], ["Ga", 0.0, 0.5, 0.2153], ["Ga", 0.1667, 0.8333, 0.2153], ["Ga", 0.0, 0.0, 0.2153], ["Ga", 0.1667, 0.3333, 0.2153], ["Ga", 0.3333, 0.6667, 0.2153], ["Ga", 0.3333, 0.1667, 0.2153], ["Ga", 0.5, 0.5, 0.2153], ["Ga", 0.6667, 0.8333, 0.2153], ["Ga", 0.5, 0.0, 0.2153], ["Ga", 0.6667, 0.3333, 0.2153], ["Ga", 0.8333, 0.6667, 0.2153], ["Ga", 0.8333, 0.1667, 0.2153], ["N", 0.1667, 0.6667, 0.2286], ["N", 0.3333, 1.0, 0.2286], ["N", 0.1667, 0.1667, 0.2286], ["N", 0.3333, 0.5, 0.2286], ["N", 0.5, 0.8333, 0.2286], ["N", 0.5, 0.3333, 0.2286], ["N", 0.6667, 0.6667, 0.2286], ["N", 0.8333, 1.0, 0.2286], ["N", 0.6667, 0.1667, 0.2286], ["N", 0.8333, 0.5, 0.2286], ["N", 0.0, 0.8333, 0.2286], ["N", 1.0, 0.3333, 0.2286], ["H", 0.3333, 1.0, 0.2498], ["H", 0.1667, 0.1667, 0.2498], ["H", 0.3333, 0.5, 0.2498], ["H", 0.5, 0.8333, 0.2498], ["H", 0.6667, 0.6667, 0.2498], ["H", 0.6667, 0.1667, 0.2498], ["H", 0.8333, 0.5, 0.2498], ["H", 0.0, 0.8333, 0.2498], ["H", 1.0, 0.3333, 0.2498], ["O", 0.187, 0.3265, 0.6206], ["O", 0.4237, 0.1715, 0.6723], ["O", 0.0899, 0.6496, 0.8361], ["O", 0.4509, 0.8065, 0.7243], ["O", 0.3407, 0.0238, 0.8732], ["Sc", 0.8268, 0.5057, 0.6404], ["O", 0.1712, 0.6688, 0.7217], ["O", 0.8513, 0.1735, 0.6184], ["O", 0.6442, 0.2936, 0.9135], ["O", 0.3752, 0.1132, 0.9211], ["O", 0.1627, 0.8379, 0.6212], ["Sc", 0.5016, 0.0621, 0.8996], ["O", 0.3378, 0.1646, 0.6195], ["O", 0.6127, 0.192, 0.8677], ["Sc", 0.4927, 0.4663, 0.8691], ["O", 0.4709, 0.4482, 0.6747], ["Sc", 0.16, 0.6608, 0.6429], ["Sc", 0.3259, 0.6692, 0.6941], ["Sc", 0.7742, 0.2587, 0.9404], ["O", 0.016, 0.0059, 0.9641], ["Sc", 0.4458, 0.1829, 0.7467], ["O", 0.4929, 0.3732, 0.724], ["O", 0.2224, 0.5142, 0.8647], ["O", 0.5284, 0.0205, 0.9652], ["O", 0.5041, 0.4993, 0.6196], ["O", 0.8713, 0.4103, 0.8823], ["O", 0.9693, 0.3686, 0.7189], ["O", 0.9468, 0.1742, 0.6741], ["Sc", 0.3884, 0.5359, 0.93], ["Si", 0.8806, 0.8374, 0.7593], ["O", 0.2671, 0.1036, 0.7173], ["O", 0.6432, 0.8083, 0.6204], ["Si", 0.3833, 0.6383, 0.8633], ["Sc", 0.572, 0.759, 0.7514], ["O", 0.3356, 0.6532, 0.9606], ["O", 0.4982, 0.7037, 0.6695], ["Sc", 0.2404, 0.7321, 0.9314], ["O", 0.2895, 0.1612, 0.7717], ["O", 0.3377, 0.8333, 0.6673], ["Sc", 0.291, 0.7686, 0.754], ["O", 0.0004, 0.9992, 0.62], ["O", 0.9264, 0.8805, 0.7257], ["O", 0.1664, 0.9773, 0.6678], ["Sc", 0.2578, 0.8381, 0.8532], ["Si", 0.4657, 0.4893, 0.7066], ["O", 0.4002, 0.3673, 0.9085], ["O", 0.7753, 0.3414, 0.6689], ["O", 0.3169, 0.9826, 0.8214], ["O", 0.6302, 0.0169, 0.6663], ["Si", 0.7505, 0.3363, 0.7907], ["Sc", 0.2863, 0.1676, 0.8894], ["Sc", 0.7045, 0.1823, 0.6408], ["Sc", 0.4968, 0.3108, 0.9409], ["Sc", 0.3775, 0.5783, 0.7983], ["O", 0.9627, 0.2888, 0.9219], ["Sc", 0.651, 0.5198, 0.7531], ["O", 0.8447, 0.1557, 0.9655], ["O", 0.1611, 0.7301, 0.8931], ["O", 0.44, 0.8639, 0.9219], ["Sc", 0.0673, 0.5442, 0.8735], ["O", 0.64, 0.8529, 0.9586], ["O", 0.5127, 0.5685, 0.7714], ["Sc", 0.6348, 0.3606, 0.6913], ["O", 0.6641, 0.4626, 0.8722], ["O", 0.431, 0.7516, 0.7789], ["O", 0.995, 0.4697, 0.9605], ["Sc", 0.8243, 0.6913, 0.6987], ["O", 0.5068, 0.0177, 0.6201], ["O", 0.6785, 0.0632, 0.9216], ["O", 0.9992, 0.5212, 0.6199], ["Sc", 0.2191, 0.9563, 0.7865], ["Sc", 0.5467, 0.9912, 0.7026], ["Sc", 0.3337, 0.002, 0.6414], ["O", 0.356, 0.9724, 0.757], ["O", 0.7157, 0.5522, 0.6683], ["Sc", 0.4711, 0.1677, 0.8371], ["O", 0.6666, 0.331, 0.9643], ["Si", 0.078, 0.411, 0.9416], ["O", 0.4621, 0.622, 0.8917], ["O", 0.7972, 0.5117, 0.7165], ["O", 0.3209, 0.4878, 0.7131], ["Sc", 0.9741, 0.1215, 0.9381], ["O", 0.1779, 0.8378, 0.9595], ["O", 0.2117, 0.2303, 0.6742], ["O", 0.6397, 0.3497, 0.7686], ["O", 0.6839, 0.3329, 0.6189], ["O", 0.4939, 0.4865, 0.9592], ["O", 0.0253, 0.1662, 0.7253], ["Si", 0.575, 0.9395, 0.9434], ["O", 0.4548, 0.5879, 0.839], ["Sc", 0.5018, 0.84, 0.6417], ["O", 0.329, 0.1856, 0.9664], ["Sc", 0.8715, 0.0062, 0.6992], ["O", 0.8422, 0.8423, 0.6715], ["Sc", 0.3575, 0.333, 0.6403], ["O", 0.9017, 0.4811, 0.7982], ["O", 0.6039, 0.1833, 0.7194], ["Sc", 0.104, 0.3301, 0.6976], ["Si", 0.2648, 0.1222, 0.6842], ["O", 0.1117, 0.0905, 0.9136], ["O", 0.1739, 0.5293, 0.7977], ["O", 0.3805, 0.2735, 0.8541], ["O", 0.3249, 0.6912, 0.6196], ["Sc", 0.1922, 0.0212, 0.9446], ["Sc", 0.8003, 0.2134, 0.7357], ["O", 0.4056, 0.7924, 0.8583], ["Sc", 0.1268, 0.093, 0.745], ["O", 0.6479, 0.2754, 0.8171], ["Sc", 0.9903, 0.8425, 0.6441], ["O", 0.1905, 0.5257, 0.9206], ["O", 0.146, 0.3311, 0.9596], ["Si", 0.0702, 0.5922, 0.8031], ["O", 0.7593, 0.8715, 0.7666], ["O", 0.9895, 0.6703, 0.6688], ["O", 0.0293, 0.9416, 0.7748], ["O", 0.8317, 0.6766, 0.7633], ["O", 0.7901, 0.2318, 0.775], ["O", 0.7232, 0.0161, 0.7204], ["Sc", 0.9976, 0.5423, 0.7019], ["O", 0.8333, 0.6785, 0.6204], ["Sc", 0.0113, 0.169, 0.6368], ["Sc", 0.6246, 0.6518, 0.6474], ["Si", 0.7073, 0.3493, 0.8814], ["O", 0.1358, 0.737, 0.7842], ["O", 0.6118, 0.6343, 0.7178], ["O", 0.1415, 0.5206, 0.675]]}, "structure_after_r2scan": {"lattice_angstrom": [[9.567, 5.524, 0.0], [-9.567, 5.524, 0.0], [0.0, 0.0, 48.241]], "sites_fractional": [["Ga", 0.9979, 0.5007, 0.5818], ["Ga", 0.1643, 0.8314, 0.582], ["Ga", 0.9993, 0.9983, 0.5814], ["Ga", 0.1705, 0.3356, 0.5819], ["Ga", 0.3314, 0.6684, 0.582], ["Ga", 0.3316, 0.1654, 0.5809], ["Ga", 0.5011, 0.5011, 0.5816], ["Ga", 0.6644, 0.8307, 0.5828], ["Ga", 0.5001, 0.0019, 0.5812], ["Ga", 0.6654, 0.3323, 0.5812], ["Ga", 0.8315, 0.6677, 0.5818], ["Ga", 0.8348, 0.1668, 0.5803], ["N", 0.1645, 0.6667, 0.5681], ["N", 0.3314, 0.998, 0.5684], ["N", 0.1651, 0.1662, 0.568], ["N", 0.3345, 0.5028, 0.5688], ["N", 0.4998, 0.8346, 0.5686], ["N", 0.4989, 0.3328, 0.5682], ["N", 0.666, 0.6668, 0.5682], ["N", 0.8315, 0.9971, 0.5685], ["N", 0.6674, 0.1664, 0.5679], ["N", 0.8318, 0.5011, 0.5682], ["N", 0.9995, 0.8328, 0.5684], ["N", 0.003, 0.3359, 0.5687], ["Ga", 0.1665, 0.6668, 0.528], ["Ga", 0.3329, 0.9994, 0.528], ["Ga", 0.1663, 0.1666, 0.5279], ["Ga", 0.3335, 0.5006, 0.5282], ["Ga", 0.5002, 0.8335, 0.5283], ["Ga", 0.5001, 0.3335, 0.5279], ["Ga", 0.6667, 0.6669, 0.528], ["Ga", 0.8327, 0.9989, 0.5281], ["Ga", 0.6666, 0.1666, 0.5277], ["Ga", 0.8333, 0.5005, 0.528], ["Ga", 0.0, 0.8331, 0.528], ["Ga", 0.001, 0.3343, 0.5281], ["N", 0.0, 0.5, 0.5145], ["N", 0.1667, 0.8333, 0.5145], ["N", 0.0, 0.0, 0.5145], ["N", 0.1667, 0.3333, 0.5145], ["N", 0.3333, 0.6667, 0.5145], ["N", 0.3333, 0.1667, 0.5145], ["N", 0.5, 0.5, 0.5145], ["N", 0.6667, 0.8333, 0.5145], ["N", 0.5, 0.0, 0.5145], ["N", 0.6667, 0.3333, 0.5145], ["N", 0.8333, 0.6667, 0.5145], ["N", 0.8333, 0.1667, 0.5145], ["Ga", 0.0, 0.5, 0.4739], ["Ga", 0.1667, 0.8333, 0.4739], ["Ga", 0.0, 0.0, 0.4739], ["Ga", 0.1667, 0.3333, 0.4739], ["Ga", 0.3333, 0.6667, 0.4739], ["Ga", 0.3333, 0.1667, 0.4739], ["Ga", 0.5, 0.5, 0.4739], ["Ga", 0.6667, 0.8333, 0.4739], ["Ga", 0.5, 0.0, 0.4739], ["Ga", 0.6667, 0.3333, 0.4739], ["Ga", 0.8333, 0.6667, 0.4739], ["Ga", 0.8333, 0.1667, 0.4739], ["N", 0.1667, 0.6667, 0.4607], ["N", 0.3333, 1.0, 0.4607], ["N", 0.1667, 0.1667, 0.4607], ["N", 0.3333, 0.5, 0.4607], ["N", 0.5, 0.8333, 0.4607], ["N", 0.5, 0.3333, 0.4607], ["N", 0.6667, 0.6667, 0.4607], ["N", 0.8333, 1.0, 0.4607], ["N", 0.6667, 0.1667, 0.4607], ["N", 0.8333, 0.5, 0.4607], ["N", 0.0, 0.8333, 0.4607], ["N", 1.0, 0.3333, 0.4607], ["Ga", 0.1667, 0.6667, 0.4201], ["Ga", 0.3333, 1.0, 0.4201], ["Ga", 0.1667, 0.1667, 0.4201], ["Ga", 0.3333, 0.5, 0.4201], ["Ga", 0.5, 0.8333, 0.4201], ["Ga", 0.5, 0.3333, 0.4201], ["Ga", 0.6667, 0.6667, 0.4201], ["Ga", 0.8333, 1.0, 0.4201], ["Ga", 0.6667, 0.1667, 0.4201], ["Ga", 0.8333, 0.5, 0.4201], ["Ga", 0.0, 0.8333, 0.4201], ["Ga", 1.0, 0.3333, 0.4201], ["N", 0.0, 0.5, 0.4068], ["N", 0.1667, 0.8333, 0.4068], ["N", 0.0, 0.0, 0.4068], ["N", 0.1667, 0.3333, 0.4068], ["N", 0.3333, 0.6667, 0.4068], ["N", 0.3333, 0.1667, 0.4068], ["N", 0.5, 0.5, 0.4068], ["N", 0.6667, 0.8333, 0.4068], ["N", 0.5, 0.0, 0.4068], ["N", 0.6667, 0.3333, 0.4068], ["N", 0.8333, 0.6667, 0.4068], ["N", 0.8333, 0.1667, 0.4068], ["Ga", 0.0, 0.5, 0.3663], ["Ga", 0.1667, 0.8333, 0.3663], ["Ga", 0.0, 0.0, 0.3663], ["Ga", 0.1667, 0.3333, 0.3663], ["Ga", 0.3333, 0.6667, 0.3663], ["Ga", 0.3333, 0.1667, 0.3663], ["Ga", 0.5, 0.5, 0.3663], ["Ga", 0.6667, 0.8333, 0.3663], ["Ga", 0.5, 0.0, 0.3663], ["Ga", 0.6667, 0.3333, 0.3663], ["Ga", 0.8333, 0.6667, 0.3663], ["Ga", 0.8333, 0.1667, 0.3663], ["N", 0.1667, 0.6667, 0.353], ["N", 0.3333, 1.0, 0.353], ["N", 0.1667, 0.1667, 0.353], ["N", 0.3333, 0.5, 0.353], ["N", 0.5, 0.8333, 0.353], ["N", 0.5, 0.3333, 0.353], ["N", 0.6667, 0.6667, 0.353], ["N", 0.8333, 1.0, 0.353], ["N", 0.6667, 0.1667, 0.353], ["N", 0.8333, 0.5, 0.353], ["N", 0.0, 0.8333, 0.353], ["N", 1.0, 0.3333, 0.353], ["H", 0.3333, 1.0, 0.3318], ["H", 0.1667, 0.1667, 0.3318], ["H", 0.3333, 0.5, 0.3318], ["H", 0.5, 0.8333, 0.3318], ["H", 0.6667, 0.6667, 0.3318], ["H", 0.6667, 0.1667, 0.3318], ["H", 0.8333, 0.5, 0.3318], ["H", 0.0, 0.8333, 0.3318], ["H", 1.0, 0.3333, 0.3318], ["Ga", 0.0002, 0.4945, 0.9988], ["Ga", 0.1708, 0.8317, 0.9979], ["Ga", 0.997, 0.0021, 0.0009], ["Ga", 0.1694, 0.3353, 0.9997], ["Ga", 0.3373, 0.6658, 0.9978], ["Ga", 0.3318, 0.1682, 0.0033], ["Ga", 0.4987, 0.4964, 0.9975], ["Ga", 0.6645, 0.8387, 0.9971], ["Ga", 0.5039, 0.0035, 0.0011], ["Ga", 0.6662, 0.3312, 0.0007], ["Ga", 0.8347, 0.668, 0.006], ["Ga", 0.8339, 0.1655, 0.0022], ["N", 0.1668, 0.6638, 0.0114], ["N", 0.3331, 0.9983, 0.0133], ["N", 0.1628, 0.168, 0.0144], ["N", 0.337, 0.5006, 0.0128], ["N", 0.4997, 0.8327, 0.013], ["N", 0.5025, 0.3362, 0.014], ["N", 0.666, 0.6692, 0.0108], ["N", 0.8292, 0.9949, 0.014], ["N", 0.6691, 0.1689, 0.0149], ["N", 0.837, 0.5012, 0.0128], ["N", 0.0043, 0.8348, 0.0127], ["N", 0.0033, 0.3343, 0.014], ["Ga", 0.1672, 0.6663, 0.0527], ["Ga", 0.3335, 0.9992, 0.0538], ["Ga", 0.1658, 0.1678, 0.0543], ["Ga", 0.3337, 0.5002, 0.0531], ["Ga", 0.4998, 0.8328, 0.0533], ["Ga", 0.5007, 0.3346, 0.054], ["Ga", 0.664, 0.6672, 0.0534], ["Ga", 0.832, 0.9987, 0.054], ["Ga", 0.6667, 0.1666, 0.0545], ["Ga", 0.8342, 0.4984, 0.0542], ["Ga", 0.0028, 0.8354, 0.0541], ["Ga", 0.0011, 0.3336, 0.0539], ["N", 0.0, 0.5, 0.0671], ["N", 0.1667, 0.8333, 0.0671], ["N", 0.0, 0.0, 0.0671], ["N", 0.1667, 0.3333, 0.0671], ["N", 0.3333, 0.6667, 0.0671], ["N", 0.3333, 0.1667, 0.0671], ["N", 0.5, 0.5, 0.0671], ["N", 0.6667, 0.8333, 0.0671], ["N", 0.5, 0.0, 0.0671], ["N", 0.6667, 0.3333, 0.0671], ["N", 0.8333, 0.6667, 0.0671], ["N", 0.8333, 0.1667, 0.0671], ["Ga", 0.0, 0.5, 0.1077], ["Ga", 0.1667, 0.8333, 0.1077], ["Ga", 0.0, 0.0, 0.1077], ["Ga", 0.1667, 0.3333, 0.1077], ["Ga", 0.3333, 0.6667, 0.1077], ["Ga", 0.3333, 0.1667, 0.1077], ["Ga", 0.5, 0.5, 0.1077], ["Ga", 0.6667, 0.8333, 0.1077], ["Ga", 0.5, 0.0, 0.1077], ["Ga", 0.6667, 0.3333, 0.1077], ["Ga", 0.8333, 0.6667, 0.1077], ["Ga", 0.8333, 0.1667, 0.1077], ["N", 0.1667, 0.6667, 0.1209], ["N", 0.3333, 1.0, 0.1209], ["N", 0.1667, 0.1667, 0.1209], ["N", 0.3333, 0.5, 0.1209], ["N", 0.5, 0.8333, 0.1209], ["N", 0.5, 0.3333, 0.1209], ["N", 0.6667, 0.6667, 0.1209], ["N", 0.8333, 1.0, 0.1209], ["N", 0.6667, 0.1667, 0.1209], ["N", 0.8333, 0.5, 0.1209], ["N", 0.0, 0.8333, 0.1209], ["N", 1.0, 0.3333, 0.1209], ["Ga", 0.1667, 0.6667, 0.1615], ["Ga", 0.3333, 1.0, 0.1615], ["Ga", 0.1667, 0.1667, 0.1615], ["Ga", 0.3333, 0.5, 0.1615], ["Ga", 0.5, 0.8333, 0.1615], ["Ga", 0.5, 0.3333, 0.1615], ["Ga", 0.6667, 0.6667, 0.1615], ["Ga", 0.8333, 1.0, 0.1615], ["Ga", 0.6667, 0.1667, 0.1615], ["Ga", 0.8333, 0.5, 0.1615], ["Ga", 0.0, 0.8333, 0.1615], ["Ga", 1.0, 0.3333, 0.1615], ["N", 0.0, 0.5, 0.1748], ["N", 0.1667, 0.8333, 0.1748], ["N", 0.0, 0.0, 0.1748], ["N", 0.1667, 0.3333, 0.1748], ["N", 0.3333, 0.6667, 0.1748], ["N", 0.3333, 0.1667, 0.1748], ["N", 0.5, 0.5, 0.1748], ["N", 0.6667, 0.8333, 0.1748], ["N", 0.5, 0.0, 0.1748], ["N", 0.6667, 0.3333, 0.1748], ["N", 0.8333, 0.6667, 0.1748], ["N", 0.8333, 0.1667, 0.1748], ["Ga", 0.0, 0.5, 0.2153], ["Ga", 0.1667, 0.8333, 0.2153], ["Ga", 0.0, 0.0, 0.2153], ["Ga", 0.1667, 0.3333, 0.2153], ["Ga", 0.3333, 0.6667, 0.2153], ["Ga", 0.3333, 0.1667, 0.2153], ["Ga", 0.5, 0.5, 0.2153], ["Ga", 0.6667, 0.8333, 0.2153], ["Ga", 0.5, 0.0, 0.2153], ["Ga", 0.6667, 0.3333, 0.2153], ["Ga", 0.8333, 0.6667, 0.2153], ["Ga", 0.8333, 0.1667, 0.2153], ["N", 0.1667, 0.6667, 0.2286], ["N", 0.3333, 1.0, 0.2286], ["N", 0.1667, 0.1667, 0.2286], ["N", 0.3333, 0.5, 0.2286], ["N", 0.5, 0.8333, 0.2286], ["N", 0.5, 0.3333, 0.2286], ["N", 0.6667, 0.6667, 0.2286], ["N", 0.8333, 1.0, 0.2286], ["N", 0.6667, 0.1667, 0.2286], ["N", 0.8333, 0.5, 0.2286], ["N", 0.0, 0.8333, 0.2286], ["N", 1.0, 0.3333, 0.2286], ["H", 0.3333, 1.0, 0.2498], ["H", 0.1667, 0.1667, 0.2498], ["H", 0.3333, 0.5, 0.2498], ["H", 0.5, 0.8333, 0.2498], ["H", 0.6667, 0.6667, 0.2498], ["H", 0.6667, 0.1667, 0.2498], ["H", 0.8333, 0.5, 0.2498], ["H", 0.0, 0.8333, 0.2498], ["H", 1.0, 0.3333, 0.2498], ["O", 0.1832, 0.3203, 0.6202], ["O", 0.4132, 0.1712, 0.6716], ["O", 0.0753, 0.6335, 0.8391], ["O", 0.4432, 0.7973, 0.7254], ["O", 0.338, 0.0166, 0.8731], ["Sc", 0.8218, 0.5026, 0.6407], ["O", 0.1618, 0.6613, 0.7221], ["O", 0.8489, 0.1695, 0.6185], ["O", 0.6177, 0.2659, 0.9146], ["O", 0.3531, 0.0966, 0.9212], ["O", 0.1591, 0.8362, 0.6213], ["Sc", 0.4899, 0.0537, 0.8996], ["O", 0.3333, 0.1604, 0.619], ["O", 0.6149, 0.185, 0.8682], ["Sc", 0.4852, 0.455, 0.871], ["O", 0.4638, 0.4408, 0.6756], ["Sc", 0.1539, 0.6575, 0.6433], ["Sc", 0.318, 0.6634, 0.6944], ["Sc", 0.7831, 0.2715, 0.938], ["O", 0.9946, 0.0001, 0.9632], ["Sc", 0.4315, 0.1708, 0.7467], ["O", 0.4824, 0.3649, 0.7248], ["O", 0.2083, 0.5045, 0.8666], ["O", 0.533, 0.0199, 0.9639], ["O", 0.4995, 0.4934, 0.6198], ["O", 0.8585, 0.3965, 0.8932], ["O", 0.9545, 0.3583, 0.7186], ["O", 0.9365, 0.17, 0.6741], ["Sc", 0.3756, 0.5212, 0.9321], ["Si", 0.869, 0.8277, 0.7602], ["O", 0.2576, 0.0985, 0.7173], ["O", 0.6361, 0.8037, 0.6204], ["Si", 0.3709, 0.6245, 0.8649], ["Sc", 0.5562, 0.7414, 0.7529], ["O", 0.3472, 0.6655, 0.9601], ["O", 0.4905, 0.6982, 0.6696], ["Sc", 0.2474, 0.7376, 0.9316], ["O", 0.2782, 0.149, 0.7722], ["O", 0.3303, 0.8263, 0.6675], ["Sc", 0.2791, 0.7575, 0.7548], ["O", 0.9961, 0.9944, 0.62], ["O", 0.9175, 0.8766, 0.727], ["O", 0.1604, 0.9716, 0.6679], ["Sc", 0.2481, 0.8261, 0.8534], ["Si", 0.4555, 0.4803, 0.7075], ["O", 0.3881, 0.354, 0.9096], ["O", 0.7661, 0.3382, 0.6692], ["O", 0.3081, 0.9731, 0.8222], ["O", 0.6201, 0.012, 0.6667], ["Si", 0.7436, 0.3251, 0.7916], ["Sc", 0.2688, 0.1537, 0.8898], ["Sc", 0.7029, 0.1787, 0.6415], ["Sc", 0.4825, 0.2964, 0.9414], ["Sc", 0.3633, 0.5606, 0.7998], ["O", 0.9764, 0.2753, 0.9227], ["Sc", 0.6418, 0.5073, 0.7538], ["O", 0.8453, 0.1635, 0.9652], ["O", 0.1604, 0.729, 0.8939], ["O", 0.4509, 0.8685, 0.9208], ["Sc", 0.0592, 0.5359, 0.8779], ["O", 0.6559, 0.86, 0.9583], ["O", 0.5, 0.5516, 0.7727], ["Sc", 0.6224, 0.3558, 0.6909], ["O", 0.6605, 0.4522, 0.8743], ["O", 0.4131, 0.7312, 0.7799], ["O", 0.9852, 0.4562, 0.96], ["Sc", 0.8115, 0.6859, 0.6999], ["O", 0.5026, 0.0142, 0.6201], ["O", 0.7025, 0.0593, 0.9215], ["O", 0.9946, 0.5206, 0.6197], ["Sc", 0.2075, 0.9457, 0.7875], ["Sc", 0.5402, 0.9832, 0.7034], ["Sc", 0.3291, 0.9995, 0.6415], ["O", 0.3408, 0.9602, 0.7573], ["O", 0.7097, 0.551, 0.6685], ["Sc", 0.4632, 0.1565, 0.8382], ["O", 0.6671, 0.3308, 0.9634], ["Si", 0.0793, 0.4044, 0.9423], ["O", 0.4484, 0.6089, 0.8934], ["O", 0.785, 0.5034, 0.7163], ["O", 0.3118, 0.4812, 0.7132], ["Sc", 0.9145, 0.0781, 0.9346], ["O", 0.1728, 0.8353, 0.9591], ["O", 0.1998, 0.2229, 0.6732], ["O", 0.6405, 0.3374, 0.7673], ["O", 0.6831, 0.3288, 0.6187], ["O", 0.4928, 0.4812, 0.9594], ["O", 0.0277, 0.1606, 0.724], ["Si", 0.5846, 0.9409, 0.9427], ["O", 0.4402, 0.5697, 0.8409], ["Sc", 0.4949, 0.8358, 0.6419], ["O", 0.3152, 0.1773, 0.9663], ["Sc", 0.8653, 0.0063, 0.7001], ["O", 0.8379, 0.8397, 0.6725], ["Sc", 0.3526, 0.3267, 0.6406], ["O", 0.8918, 0.4712, 0.7998], ["O", 0.5846, 0.1737, 0.7187], ["Sc", 0.094, 0.3247, 0.6979], ["Si", 0.2546, 0.1175, 0.6842], ["O", 0.0874, 0.0714, 0.9125], ["O", 0.1609, 0.5129, 0.8008], ["O", 0.3744, 0.2644, 0.8556], ["O", 0.3191, 0.6888, 0.6194], ["Sc", 0.1703, 0.014, 0.9444], ["Sc", 0.7797, 0.2174, 0.7366], ["O", 0.3946, 0.7777, 0.8581], ["Sc", 0.1138, 0.0794, 0.7455], ["O", 0.6339, 0.2657, 0.8169], ["Sc", 0.9834, 0.8371, 0.6448], ["O", 0.1804, 0.5275, 0.9212], ["O", 0.179, 0.3663, 0.961], ["Si", 0.0601, 0.5794, 0.8057], ["O", 0.7447, 0.8571, 0.7673], ["O", 0.9832, 0.6639, 0.6685], ["O", 0.0171, 0.9296, 0.776], ["O", 0.8226, 0.6667, 0.7625], ["O", 0.7873, 0.2221, 0.7768], ["O", 0.7207, 0.0248, 0.721], ["Sc", 0.9877, 0.5356, 0.702], ["O", 0.8284, 0.6746, 0.6203], ["Sc", 0.0094, 0.1642, 0.6376], ["Sc", 0.6178, 0.6483, 0.6475], ["Si", 0.6971, 0.3362, 0.8843], ["O", 0.1281, 0.7245, 0.7868], ["O", 0.6011, 0.6251, 0.7187], ["O", 0.1336, 0.5159, 0.6753]]}, "definitions": "The barrier for holes is the channel's valence edge less the insulator's, and that for electrons is the insulator's conduction edge less the channel's. By our own rule, the glass's valence edge passes over one filled level for every 20 anions, which in oxides usually puts it 0.2 to 0.7 eV under the highest, and with nitrogen can put it further. Its conduction edge passes over up to as many empty levels that are spread over fewer than ten atoms.", "run_times": ["r²SCAN and HSE06 on the channel's crystal (4 atoms): 11 s on 16 vCPUs (Intel Xeon).", "melt, quench and vibrations of the glass with PET-MAD, 6 runs (104 atoms): 2,207 to 3,698 s each on 4 vCPUs (AMD EPYC).", "r²SCAN relaxation of the glass in the DFT code, 6 runs (104 atoms): 106 to 353 s each on 16 vCPUs (AMD EPYC, Intel Xeon).", "levels of the glass in the DFT code, once with HSE06 and twice with dielectric-dependent PBE0, 6 runs (104 atoms): 241 to 476 s each on 16 vCPUs (AMD EPYC, Intel Xeon).", "melt and quench of the insulator on the channel with PET-MAD, 10 runs (294 atoms): 1,360 to 2,120 s each on 16 vCPUs (AMD EPYC).", "r²SCAN relaxation of the stack in the DFT code, 10 runs (384 atoms): 360 to 620 s each on 16 vCPUs (AMD EPYC)."]}